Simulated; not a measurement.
{"material": "amorphous B₀.₅Ti₀.₅O₁.₀₇N₀.₄₆ on 4H-SiC", "family": "amorphous insulators on GaN and silicon carbide", "design": {"channel": "4H-SiC", "host": "B", "guest": "Ti", "share": 0.5, "nitrogen": 0.3}, "what": "one cell of amorphous B₀.₅Ti₀.₅O₁.₀₇N₀.₄₆", "formula": "Ti24B24N22O51", "method": "Quenched from the melt with the learned potential PET-MAD, which also gave the vibrations, and relaxed with its cell in r²SCAN (our DFT code). The gap with vibrations is from one snapshot, so its difference from the gap at rest is noisy. A gap is at Γ. It passes over one filled level for every 20 anions, and up to as many empty ones that are spread over fewer than ten atoms. The optical permittivity is from r²SCAN in VASP.", "check_against_measurements": {"summary": "Barriers for holes were compared with 18 photoemission values from three groups, mostly of simple oxides on GaN. A change of insulator within one group's values was 0.63 eV off, against 1.03 eV for predicting no change, but among the metal oxides alone it was hardly better than predicting no change. Barriers for electrons failed the same check (1.6 eV off, no better than no change), and oxynitrides, the interface's own dipole and the other properties are unchecked.", "properties": {"barrier for holes": {"bar": "missed, with an error in a change of 0.63 eV, where 0.5 was allowed and predicting no change gives 1.03", "least_change_taken_as_resolved": "0.65 eV"}}, "failed": {"barrier for electrons": "an error in a change of 1.63 eV, against a bar of 0.50 and 1.60 for predicting no change"}}, "known_limit": "Against 12 measured cases on GaN and SiC, ten of this method's conduction edges were within about 0.8 eV, as often high as low. MgO's was about 3 eV too low, and that of an oxide of Al and Ti 1.5 eV too high. So a change in the barrier for electrons between insulators was no better than predicting none.", "caveats": ["By our own rule, a cell is partly crystallised if its cations' strongest Bragg peak is over half a perfect crystal's. Glassy ones have 0.15 to 0.4 of it, and some lie between.", "The hybrid's gaps of these glasses can miss those of real films by about 2 eV either way. Silica's is 9.9 eV against a measured 8.9 (Afanas'ev and Stesmans, 2000), and MgO's barriers on GaN are 2.3 eV for holes and 0.1 for electrons, against a measured 1.2 and 2.8 (Supardan and colleagues, 2019)."], "quench_ps": 14.1, "partly_crystallised": false, "density_g_cm3": 2.816, "optical_permittivity_zz": 4.257, "gap_ev": {"r2scan": 2.484, "hse06": 3.46, "dielectric_dependent_pbe0": 4.088, "dielectric_dependent_pbe0_with_vibrations": 4.014}, "cations": {"B": {"anions_around": 2.958, "median_bond_angstrom": 1.401}, "Ti": {"anions_around": 5.292, "median_bond_angstrom": 1.939}}, "largest_force_left_ev_angstrom": 0.043, "structure_from_learned_potential": {"lattice_angstrom": [[11.49, 0.0, 0.0], [0.0, 11.49, 0.0], [0.0, 0.0, 11.49]], "sites_fractional": [["O", 0.0319, 0.6197, 0.3643], ["B", 0.715, 0.0321, 0.5376], ["N", 0.4251, 0.9358, 0.5378], ["O", 0.3245, 0.573, 0.9889], ["B", 0.1342, 0.1177, 0.8376], ["O", 0.9659, 0.473, 0.9737], ["B", 0.0657, 0.9219, 0.3473], ["Ti", 0.5298, 0.4754, 0.6457], ["O", 0.4137, 0.9719, 0.7979], ["B", 0.6071, 0.6506, 0.8145], ["O", 0.0764, 0.038, 0.3111], ["O", 0.9779, 0.8927, 0.4189], ["N", 0.8209, 0.0393, 0.6017], ["Ti", 0.7461, 0.9744, 0.7354], ["O", 0.6239, 0.0286, 0.6225], ["N", 0.5436, 0.7435, 0.0791], ["O", 0.0093, 0.9216, 0.1098], ["O", 0.573, 0.2946, 0.9382], ["Ti", 0.1427, 0.3615, 0.8064], ["Ti", 0.7341, 0.6414, 0.5029], ["O", 0.4327, 0.6141, 0.3892], ["O", 0.0856, 0.2684, 0.1149], ["N", 0.6546, 0.1985, 0.2012], ["N", 0.2184, 0.0787, 0.0764], ["N", 0.7043, 0.6503, 0.8981], ["B", 0.9421, 0.0563, 0.584], ["Ti", 0.4971, 0.8327, 0.9433], ["O", 0.7574, 0.3716, 0.8925], ["B", 0.3322, 0.0618, 0.2838], ["B", 0.2584, 0.8456, 0.2697], ["O", 0.3053, 0.7421, 0.2252], ["Ti", 0.6953, 0.8493, 0.3708], ["N", 0.8059, 0.7176, 0.3746], ["B", 0.9007, 0.5845, 0.6806], ["Ti", 0.0391, 0.4292, 0.1048], ["O", 0.5106, 0.3319, 0.2676], ["N", 0.6908, 0.3672, 0.3514], ["B", 0.6585, 0.3794, 0.9577], ["O", 0.3706, 0.2864, 0.095], ["Ti", 0.5489, 0.4664, 0.3603], ["O", 0.1743, 0.6912, 0.8195], ["N", 0.1696, 0.5355, 0.1393], ["O", 0.7878, 0.6631, 0.1486], ["Ti", 0.227, 0.2517, 0.046], ["O", 0.9931, 0.7002, 0.1704], ["Ti", 0.4789, 0.7898, 0.4762], ["O", 0.8957, 0.124, 0.1191], ["B", 0.4491, 0.067, 0.8663], ["O", 0.2552, 0.1416, 0.3283], ["B", 0.0957, 0.6167, 0.7748], ["Ti", 0.4976, 0.1925, 0.1293], ["O", 0.7855, 0.9139, 0.2215], ["O", 0.143, 0.5099, 0.7339], ["O", 0.1983, 0.4122, 0.9697], ["N", 0.3163, 0.7628, 0.5373], ["Ti", 0.9855, 0.7387, 0.4838], ["B", 0.9779, 0.2279, 0.4359], ["O", 0.055, 0.0613, 0.9056], ["O", 0.5599, 0.3477, 0.7341], ["O", 0.6221, 0.5209, 0.503], ["N", 0.1763, 0.0966, 0.7226], ["O", 0.9888, 0.1471, 0.5226], ["O", 0.4345, 0.1032, 0.2381], ["B", 0.3098, 0.8848, 0.555], ["Ti", 0.0399, 0.0634, 0.0675], ["O", 0.8802, 0.2922, 0.4189], ["N", 0.1051, 0.7142, 0.5696], ["O", 0.8503, 0.4796, 0.6825], ["Ti", 0.8896, 0.4347, 0.8381], ["Ti", 0.3321, 0.6759, 0.8684], ["O", 0.1906, 0.215, 0.8883], ["B", 0.8064, 0.3832, 0.3938], ["B", 0.1367, 0.1372, 0.3389], ["B", 0.2348, 0.5123, 0.0359], ["N", 0.4974, 0.156, 0.7983], ["O", 0.8368, 0.4984, 0.4134], ["O", 0.8582, 0.8234, 0.9807], ["N", 0.1419, 0.8315, 0.3041], ["O", 0.3478, 0.1508, 0.6049], ["O", 0.3223, 0.9443, 0.2788], ["O", 0.0172, 0.9839, 0.6425], ["B", 0.6276, 0.2935, 0.2758], ["Ti", 0.4756, 0.7083, 0.2256], ["O", 0.3387, 0.8082, 0.9508], ["B", 0.22, 0.6843, 0.5356], ["Ti", 0.8413, 0.7285, 0.8567], ["O", 0.6392, 0.4611, 0.0388], ["N", 0.2272, 0.3081, 0.6778], ["O", 0.6749, 0.0332, 0.0445], ["Ti", 0.8836, 0.8164, 0.132], ["O", 0.62, 0.5933, 0.7101], ["N", 0.966, 0.6219, 0.7846], ["N", 0.4983, 0.7097, 0.8391], ["O", 0.0755, 0.2367, 0.3659], ["N", 0.4178, 0.4379, 0.5073], ["O", 0.3886, 0.5256, 0.7196], ["O", 0.6288, 0.9288, 0.873], ["N", 0.2466, 0.5649, 0.4964], ["B", 0.1354, 0.004, 0.6466], ["B", 0.3633, 0.5437, 0.4578], ["B", 0.254, 0.186, 0.667], ["Ti", 0.4575, 0.0467, 0.6563], ["N", 0.6396, 0.7749, 0.5161], ["O", 0.2075, 0.9447, 0.5758], ["O", 0.9268, 0.4572, 0.207], ["O", 0.9924, 0.3208, 0.796], ["N", 0.5407, 0.821, 0.3195], ["N", 0.4322, 0.06, 0.9945], ["O", 0.5747, 0.573, 0.2318], ["B", 0.5433, 0.2659, 0.8221], ["B", 0.6958, 0.0093, 0.9315], ["O", 0.8744, 0.6627, 0.5927], ["O", 0.7, 0.0076, 0.4238], ["B", 0.3221, 0.0524, 0.0343], ["Ti", 0.8851, 0.5951, 0.2837], ["Ti", 0.2857, 0.4555, 0.6177], ["Ti", 0.657, 0.6191, 0.0707], ["Ti", 0.7591, 0.0746, 0.1708], ["Ti", 0.1301, 0.6692, 0.2444], ["O", 0.7809, 0.0609, 0.865], ["O", 0.8088, 0.8312, 0.7446]]}, "structure_after_r2scan": {"lattice_angstrom": [[11.443, 0.205, 0.395], [0.205, 11.539, 0.276], [0.395, 0.276, 11.332]], "sites_fractional": [["O", 0.0326, 0.6064, 0.3595], ["B", 0.7249, 0.0401, 0.5133], ["N", 0.4212, 0.9407, 0.5405], ["O", 0.3343, 0.57, 0.9846], ["B", 0.1239, 0.1219, 0.8507], ["O", 0.0049, 0.4532, 0.9502], ["B", 0.0525, 0.9243, 0.3387], ["Ti", 0.5342, 0.4815, 0.6534], ["O", 0.4273, 0.9713, 0.7894], ["B", 0.6114, 0.6552, 0.81], ["O", 0.0739, 0.0387, 0.2906], ["O", 0.9626, 0.9058, 0.4185], ["N", 0.8199, 0.0529, 0.5848], ["Ti", 0.736, 0.9935, 0.7269], ["O", 0.6251, 0.0332, 0.5959], ["N", 0.5398, 0.7433, 0.0769], ["O", 0.998, 0.9136, 0.1183], ["O", 0.5808, 0.2849, 0.9381], ["Ti", 0.134, 0.3634, 0.8273], ["Ti", 0.7358, 0.6405, 0.5051], ["O", 0.4413, 0.6279, 0.404], ["O", 0.0953, 0.2639, 0.126], ["N", 0.6373, 0.2002, 0.2103], ["N", 0.2167, 0.0639, 0.0786], ["N", 0.7062, 0.6574, 0.8914], ["B", 0.9425, 0.0668, 0.5876], ["Ti", 0.4913, 0.833, 0.9398], ["O", 0.7636, 0.3759, 0.9077], ["B", 0.334, 0.0399, 0.2821], ["B", 0.2474, 0.831, 0.2786], ["O", 0.2997, 0.7284, 0.2355], ["Ti", 0.6972, 0.8483, 0.3639], ["N", 0.8065, 0.7155, 0.3615], ["B", 0.9076, 0.5911, 0.675], ["Ti", 0.0509, 0.4219, 0.1016], ["O", 0.4995, 0.3456, 0.2971], ["N", 0.6886, 0.3622, 0.3494], ["B", 0.6518, 0.3788, 0.9592], ["O", 0.3837, 0.2578, 0.0984], ["Ti", 0.5504, 0.47, 0.3699], ["O", 0.1711, 0.6897, 0.8229], ["N", 0.173, 0.5274, 0.1373], ["O", 0.7881, 0.655, 0.1353], ["Ti", 0.2377, 0.2363, 0.052], ["O", 0.9941, 0.6934, 0.1616], ["Ti", 0.4781, 0.7944, 0.4805], ["O", 0.8874, 0.1242, 0.1443], ["B", 0.4607, 0.0599, 0.8597], ["O", 0.2554, 0.1248, 0.323], ["B", 0.0937, 0.6201, 0.7799], ["Ti", 0.5104, 0.1594, 0.1134], ["O", 0.7674, 0.9038, 0.2011], ["O", 0.1429, 0.5126, 0.7418], ["O", 0.2243, 0.4007, 0.9765], ["N", 0.3124, 0.7724, 0.5505], ["Ti", 0.9932, 0.7428, 0.4643], ["B", 0.9801, 0.2296, 0.4318], ["O", 0.0444, 0.0656, 0.9246], ["O", 0.5702, 0.3484, 0.7353], ["O", 0.6289, 0.5223, 0.5075], ["N", 0.1685, 0.1047, 0.7319], ["O", 0.9988, 0.1558, 0.5271], ["O", 0.4401, 0.0714, 0.2324], ["B", 0.3043, 0.8943, 0.5628], ["Ti", 0.0358, 0.056, 0.0891], ["O", 0.8783, 0.2888, 0.4168], ["N", 0.0995, 0.7286, 0.5627], ["O", 0.8628, 0.4847, 0.6798], ["Ti", 0.8941, 0.4336, 0.8348], ["Ti", 0.3321, 0.6791, 0.8645], ["O", 0.1811, 0.2132, 0.8999], ["B", 0.8018, 0.3781, 0.3885], ["B", 0.1366, 0.1316, 0.3267], ["B", 0.2487, 0.5027, 0.035], ["N", 0.5152, 0.1512, 0.7941], ["O", 0.8319, 0.4924, 0.4054], ["O", 0.869, 0.8269, 0.9646], ["N", 0.1253, 0.8236, 0.306], ["O", 0.3458, 0.1582, 0.6061], ["O", 0.3148, 0.9234, 0.2902], ["O", 0.0086, 0.9983, 0.6609], ["B", 0.6133, 0.2955, 0.2857], ["Ti", 0.4763, 0.7122, 0.2328], ["O", 0.3323, 0.8074, 0.9502], ["B", 0.2187, 0.6948, 0.543], ["Ti", 0.8378, 0.7425, 0.8424], ["O", 0.6126, 0.4655, 0.028], ["N", 0.2322, 0.3146, 0.6949], ["O", 0.6642, 0.0575, 0.0509], ["Ti", 0.8754, 0.8067, 0.1198], ["O", 0.6295, 0.5935, 0.7096], ["N", 0.9636, 0.629, 0.7793], ["N", 0.5001, 0.7153, 0.8326], ["O", 0.0769, 0.2328, 0.3531], ["N", 0.4249, 0.4475, 0.521], ["O", 0.3905, 0.5338, 0.7314], ["O", 0.6299, 0.9322, 0.8926], ["N", 0.2501, 0.5759, 0.5117], ["B", 0.128, 0.0166, 0.6583], ["B", 0.368, 0.5548, 0.4722], ["B", 0.2508, 0.1927, 0.676], ["Ti", 0.4603, 0.0537, 0.6438], ["N", 0.6404, 0.777, 0.5162], ["O", 0.2008, 0.9577, 0.5819], ["O", 0.9242, 0.455, 0.1917], ["O", 0.9923, 0.3158, 0.7887], ["N", 0.5432, 0.8232, 0.3191], ["N", 0.433, 0.041, 0.9878], ["O", 0.5763, 0.5774, 0.2322], ["B", 0.5549, 0.26, 0.8216], ["B", 0.6896, 0.0188, 0.9386], ["O", 0.8771, 0.6673, 0.5831], ["O", 0.72, 0.0158, 0.396], ["B", 0.3208, 0.0341, 0.0308], ["Ti", 0.8853, 0.5895, 0.2754], ["Ti", 0.2878, 0.4626, 0.6359], ["Ti", 0.6534, 0.6164, 0.0648], ["Ti", 0.7485, 0.0753, 0.1916], ["Ti", 0.1288, 0.6605, 0.2356], ["O", 0.7717, 0.0679, 0.8587], ["O", 0.7946, 0.8474, 0.7291]]}, "run_times": ["r²SCAN and HSE06 on the channel's crystal in our DFT code (8 atoms): 8 s on 16 vCPUs (Intel Xeon).", "melt, quench and vibrations of the glass with PET-MAD, 6 runs (121 atoms): 1,497 to 3,290 s each on 4 vCPUs (AMD EPYC, Intel Xeon).", "r²SCAN relaxation of the glass in our DFT code, 6 runs (121 atoms): 333 to 640 s each on 16 vCPUs (AMD EPYC, Intel Xeon).", "levels of the glass in our DFT code, once with HSE06 and twice with dielectric-dependent PBE0, 6 runs (121 atoms): 340 to 1,457 s each on 16 vCPUs (AMD EPYC, Intel Xeon).", "melt and quench of the insulator on the channel with PET-MAD, 10 runs (294 atoms): 616 to 1,744 s each on 16 vCPUs (AMD EPYC, Intel Xeon).", "r²SCAN relaxation of the stack in our DFT code, 10 runs (390 atoms): 265 to 1,107 s each on 16 vCPUs (Intel Xeon)."]}